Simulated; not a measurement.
{"formula": "C16H12BrN3S", "space_group": "P-1", "property": "relaxed structure and formation energy", "method": {"name": "r²SCAN+rVV10", "program": "dft", "known_error": "On molecular and organic crystals with hydrogen in our tests, none with a Hubbard U, it put 14 formation energies 0.1 eV per atom below their measured enthalpies, and made volumes 5% too small, on average. Its competing phases and elements may have used any of our builds. Put on one zero, their energies agreed within 0.13 meV per atom in nine of ten, but about one magnetic run in fifty ended in another state."}, "notes": ["A learned potential took the relaxation's first steps, and DFT finished it. No distortion of lower symmetry was looked for, except any that an order of spins or orbitals brings, so the crystal may be unstable against one.", "The hull is built from a list of measured and predicted phases of these elements, in the same method. Most of those were relaxed by a learned potential and then loosely by DFT, which in a few left the potential's cell as it was.", "The formation energy leaves out zero-point energy, which matters with so much hydrogen.", "The cohesive energy is relative to free atoms, and not to free molecules.", "An organic compound can lie far above the hull and still keep, since its bonds change only over high barriers.", "The groups are judged by their atoms' distances, and leave out bonds to metals.", "A label such as C1 counts that element's sites, in the structure's order.", "The formation energy is relative to graphite, H₂ molecules, N₂ molecules, orthorhombic S₈ and solid Br₂.", "Our list of phases has no other structure of this formula, so none was compared."], "caution": "Some of these results are doubtful; see the notes after them.", "structure": {"cell": {"a": 6.809, "b": 8.16, "c": 13.614, "alpha": 100.6, "beta": 103.7, "gamma": 102.98}, "sites": [["C", "2i", 0.0841, 0.2804, 0.0607], ["C", "2i", 0.104, 0.0712, 0.2047], ["C", "2i", 0.1155, 0.9681, 0.2744], ["C", "2i", 0.1715, 0.2543, 0.2401], ["C", "2i", 0.1971, 0.0405, 0.3827], ["C", "2i", 0.215, 0.939, 0.4555], ["C", "2i", 0.2213, 0.5983, 0.5879], ["C", "2i", 0.2261, 0.5448, 0.2114], ["C", "2i", 0.2383, 0.5124, 0.669], ["C", "2i", 0.2375, 0.8612, 0.5237], ["C", "2i", 0.2522, 0.3272, 0.349], ["C", "2i", 0.2627, 0.7774, 0.6049], ["C", "2i", 0.2649, 0.2228, 0.4177], ["C", "2i", 0.3037, 0.6049, 0.7715], ["C", "2i", 0.3349, 0.8748, 0.7118], ["C", "2i", 0.3564, 0.7876, 0.7951], ["H", "2i", 0.0774, 0.8046, 0.9623], ["H", "2i", 0.0406, 0.0098, 0.122], ["H", "2i", 0.0589, 0.8282, 0.2449], ["H", "2i", 0.0846, 0.3833, 0.0201], ["H", "2i", 0.1394, 0.586, 0.2651], ["H", "2i", 0.1861, 0.2051, 0.0353], ["H", "2i", 0.1717, 0.5201, 0.5084], ["H", "2i", 0.1946, 0.604, 0.1462], ["H", "2i", 0.1984, 0.3716, 0.6495], ["H", "2i", 0.3093, 0.4667, 0.3792], ["H", "2i", 0.3315, 0.281, 0.5008], ["H", "2i", 0.3945, 0.5947, 0.2529], ["N", "2i", 0.1598, 0.3577, 0.172], ["N", "2i", 0.3907, 0.0477, 0.7469], ["N", "2i", 0.428, 0.8963, 0.8905], ["S", "2i", 0.4622, 0.0902, 0.8726], ["Br", "2i", 0.3293, 0.4949, 0.8824]], "relaxed_in": "r²SCAN+rVV10", "before_relaxation": {"source": "a measured one from the Crystallography Open Database", "space_group": "P-1", "cell": {"a": 7.012, "b": 8.204, "c": 13.839, "alpha": 99.83, "beta": 104.43, "gamma": 103.92}, "sites": [["C", "2i", 0.087, 0.2751, 0.065], ["C", "2i", 0.1087, 0.0711, 0.2116], ["C", "2i", 0.1209, 0.9708, 0.2818], ["C", "2i", 0.1733, 0.2521, 0.2433], ["C", "2i", 0.2018, 0.045, 0.3876], ["C", "2i", 0.2185, 0.9428, 0.4618], ["C", "2i", 0.2217, 0.6025, 0.5924], ["C", "2i", 0.2278, 0.5409, 0.2101], ["C", "2i", 0.2378, 0.5149, 0.6722], ["C", "2i", 0.2406, 0.865, 0.5281], ["C", "2i", 0.2543, 0.3264, 0.35], ["C", "2i", 0.2633, 0.7791, 0.6093], ["C", "2i", 0.2667, 0.2252, 0.4195], ["C", "2i", 0.303, 0.6045, 0.7726], ["C", "2i", 0.3355, 0.8754, 0.715], ["C", "2i", 0.3554, 0.7877, 0.7962], ["H", "2i", 0.0534, 0.8028, 0.9529], ["H", "2i", 0.0553, 0.0164, 0.1401], ["H", "2i", 0.0732, 0.8482, 0.2577], ["H", "2i", 0.0863, 0.3658, 0.0272], ["H", "2i", 0.1532, 0.5756, 0.2573], ["H", "2i", 0.1774, 0.209, 0.0465], ["H", "2i", 0.1799, 0.5357, 0.5234], ["H", "2i", 0.1988, 0.5923, 0.1511], ["H", "2i", 0.2026, 0.392, 0.6556], ["H", "2i", 0.3013, 0.4489, 0.3744], ["H", "2i", 0.3208, 0.2794, 0.491], ["H", "2i", 0.3763, 0.5814, 0.2461], ["N", "2i", 0.1616, 0.3536, 0.1742], ["N", "2i", 0.3905, 0.0483, 0.7494], ["N", "2i", 0.4262, 0.8945, 0.8906], ["S", "2i", 0.4611, 0.0885, 0.8733], ["Br", "2i", 0.327, 0.4934, 0.8819]]}}, "values": {"formation_energy_eV_per_atom": 0.092, "energy_above_hull_meV_per_atom": 326, "cohesive_energy_eV_per_atom": 5.07, "band_gap_eV": 1.05, "gap_is_direct": false, "least_direct_gap_eV": 1.09, "density_g_per_cm3": 1.72, "volume_Å3_per_atom": 10.5, "magnetic_order": "none", "covalent_groups_of_non_metals_per_formula_unit": {"C16H12BrN3S": 1}, "dimensions_of_bonding": 0, "is_polar": false, "nearest_neighbours_Å": {"C–H": 1.08, "C–C": 1.22, "C–N": 1.34, "N–S": 1.61, "C–Br": 1.89}, "neighbours": {"C1 and C8": "3 H at 1.09 to 1.10 Å and 1 N at 1.45 Å", "C2, C3, C7, C9, C11 and C13": "1 H at 1.08 to 1.09 Å and 2 C at 1.37 to 1.41 Å (C–C–C 121 to 123°)", "C4, C15 and C16": "1 N at 1.34 to 1.36 Å and 2 C at 1.41 to 1.44 Å", "C5 and C12": "3 C at 1.39 to 1.43 Å", "C6 and C10": "2 C (1 at 1.22 and 1 at 1.40 Å) (176 to 178° apart)", "C14": "2 C at 1.37 and 1.41 Å (119° apart) and 1 Br at 1.89 Å", "H1, H2, H3, H4, H5, H6, H7, H8, H9, H10, H11 and H12": "1 C at 1.08 to 1.10 Å", "N1": "3 C (1 at 1.36 and 2 at 1.45 Å)", "N2 and N3": "1 C at 1.34 Å and 1 S at 1.61 to 1.62 Å (C–N–S 106 to 107°)", "S": "2 N at 1.61 and 1.62 Å (101° apart)", "Br": "1 C at 1.89 Å"}, "lowest_mixture_of_other_formulas": [{"formula": "C", "share_of_atoms": 0.485}, {"formula": "(NH4)2S", "space_group": "Fm-3m", "share_of_atoms": 0.333, "formation_energy_eV_per_atom": -0.377, "structure_is_from": "OQMD"}, {"formula": "NH4Br", "space_group": "P-43m", "share_of_atoms": 0.182, "formation_energy_eV_per_atom": -0.6, "structure_is_from": "the Materials Project"}], "energy_above_that_mixture_meV_per_atom": 326}, "measured": ["Measured at 173 K: a = 7.012 Å, b = 8.204 Å, c = 13.839 Å, α = 99.83°, β = 104.43° and γ = 103.92° (Chen et al., The Journal of Physical Chemistry C, 2010; COD 1502696). The relaxed volume is 4.4% smaller. In the measured cell, the relaxed fractional coordinates put every atom but H within 0.10 Å of its measured place, and every H within 0.24 Å. A measured place of H is often rough, above all where it was found with X-rays, which hardly see H and put it too near the atom that it is bonded to."], "notes_on_the_results": {"notes": ["The strongest bonds, judged by their lengths, form separate C₁₆H₁₂N₃SBr groups, and the shortest contact between those is H–H at 2.20 Å. Between atoms other than H it is N–N at 2.96 Å.", "No moments survive from a start with parallel spins.", "The band gap is indirect, from the zone-boundary point k = (0, 0.5, 0) to Γ. The least direct gap lies at Γ. Here k is in the reciprocal axes of the conventional cell.", "In our tests on crystals of molecules, so narrow a gap in r²SCAN+rVV10 was typically 25 to 40% narrower than HSE06's, which may itself be too narrow."]}, "run_times": {"relaxation_and_ground_state": ["The learned potential PET-MAD, first guess at the structure, which DFT may not use (66 atoms): 26 s on 4 vCPUs (Intel Xeon).", "r²SCAN+rVV10 single point (66 atoms, 18 k-points, spin-polarised): 23 s on 16 vCPUs (AMD EPYC).", "r²SCAN+rVV10 relaxation, 3 runs (66 atoms): from 13 s (16 k-points, 2 steps) to 51 s (18 k-points, 15 steps) on 16 vCPUs (AMD EPYC), summing to 84 s.", "r²SCAN+rVV10 single point with band energies, 2 runs (66 atoms, 16 k-points): 15 s (bands at 29 k-points) and 34 s (bands at 94 k-points) on 16 vCPUs (AMD EPYC).", "Together these used 43 vCPU-minutes."]}}